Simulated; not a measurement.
{"formula": "Ni9GeAs2", "space_group": "P4/mmm", "property": "plasma frequency and Fermi velocity", "method": {"name": "r²SCAN", "program": "The DFT code and BoltzTraP2 26.3.1", "known_error": "In our tests on 28 metals, its plasma frequencies missed the measured ones by 13% in the median and were mostly too high, most of all in the magnets Fe and FeSn, at 1.7 and 2.6 times the measured."}, "notes": ["BoltzTraP2 interpolated the bands from 945 irreducible k-points. The sums over the Fermi surface are at 300 K, without spin–orbit coupling. The plasma frequency is Drude's, unscreened. All electrons are taken to have one mean free path λ, which isn't calculated. Correlations that make electrons heavier are left out."], "values": {"plasma_frequency_eV": 3.13, "rms_fermi_velocity_1e5_m_per_s": 2.43, "resistivity_times_mean_free_path_1e-16_ohm_m2": 13.4, "lowest_plasma_frequency_eV": 2.63, "highest_plasma_frequency_eV": 3.35, "resistivity_times_mean_free_path_along_best_axis_1e-16_ohm_m2": 11.4, "resistivity_times_mean_free_path_along_worst_axis_1e-16_ohm_m2": 20.8}, "structure": {"cell": {"a": 3.545, "c": 10.635}, "sites": [["Ni", "1a", 0, 0, 0], ["Ni", "2e", 0, 0.5, 0.5], ["Ni", "2g", 0, 0, 0.3341], ["Ni", "4i", 0, 0.5, 0.1662], ["Ge", "1c", 0.5, 0.5, 0], ["As", "2h", 0.5, 0.5, 0.3316]], "relaxed_in": "r²SCAN", "starting_structure": "a calculated one from the Alexandria database"}, "ground_state": {"method": "r²SCAN", "program": "dft", "energy_above_hull_meV_per_atom": 49, "magnetic_order": "none"}, "notes_on_the_results": {"notes": ["The plasma frequency is 3.35 eV in the ab plane and 2.63 along c, with a root mean square of 3.13. On their own k-mesh, these sums have 0.71 states per eV and atom at the Fermi level.", "The resistivity times λ is 11.4 × 10⁻¹⁶ Ω m² in the ab plane and 20.8 along c, with a harmonic mean of 13.4."]}, "run_times": {"this_property": ["r²SCAN single point with band energies (12 atoms, 324 k-points, bands at 60 k-points): 28 s on 4 vCPUs (Intel Xeon).", "r²SCAN single point with band energies, 7 runs (12 atoms, 324 k-points): from 8 s (bands at 164 k-points) to 44 s (bands at 320 k-points) on 16 vCPUs (Intel Xeon), summing to 3.0 min.", "BoltzTraP2, band interpolation and Boltzmann transport, 4 runs (12 atoms, 10 bands): from 6 s (60 irreducible k-points) to 14 s (945 irreducible k-points) on 4 vCPUs (AMD EPYC), summing to 35 s.", "Together these used 52 vCPU-minutes."]}}